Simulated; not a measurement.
{"step": "Ti(N(CH3)2)* + H* → Ti* + HN(CH3)2*", "face": "Ti₅Si₃(0001)", "about": "Part of a network of reactions for the thermal atomic layer deposition of Ti5Si3 on itself. The slab was cut from the crystal at rev-vdW-DF2's lattice (a = 7.444, c = 5.105 Å), and is 7.7 Å thick, with its lowest 53% of atoms held and Si and Ti outermost. In rev-vdW-DF2 it had the lowest surface energy of 13 endings of 3 low-index faces that aren't polar, each in its smallest cell, at chemical potentials midway between those of the film's equilibria with its two neighbouring solids. It's a magnet in rev-vdW-DF2, with up to 0.3 μB on an atom, and the learned potentials that proposed its structures take no spin. In rev-vdW-DF2's tests of this slab with Cl, CO and an adatom, a finer k-mesh than the energies' moved an energy of adsorption by up to 0.005 eV (0.2%), and more held layers by 0.08 eV (3.8%), where the percentages are of those energies' mean size. The moments lie in the slab's held underside, and the calculated crystal has none. They vary by a few μB a cell with the method and the k-mesh, at little cost in energy. r²SCAN+rVV10 would make the clean slab a stronger magnet, and 10 meV an atom lower than without spin, but that state isn't used.", "method": "Plane-wave PAW DFT in our DFT code. rev-vdW-DF2 made the structures and vibrations, from starts that learned potentials proposed, and r²SCAN+rVV10, optB88-vdW and RPBE are single points on those structures. optB88-vdW is close kin to rev-vdW-DF2, so their agreement shows little, and RPBE has no dispersion, so it binds large fragments too weakly. A star marks what is adsorbed. Each fragment is alone in its cell on a clean face, where a film that grows is crowded and rough. Energies are electronic, with no zero-point energy unless they say so. The slab is Ti54Si36, with its lowest 48 atoms held, in a cell of 1.44 nm² by 25 Å, with a dipole correction. Its k-mesh is 2×2 shifted for structures and 3×3 shifted for energies, which are extrapolated from a Gaussian smearing of 0.2 eV. Each energy had a search for lower electronic states. rev-vdW-DF2's also tested for a magnet, and the other methods have spin only where it found one. Wavenumbers are with the slab held still, so by the reduced mass the stretch of a bond to one of its atoms is too low, by up to about half where that atom is much the lighter. Reactants and products are each at their lowest found, and apart, from runs that aren't among those timed here. Atoms count as bonded within 1.22 times the sum of their covalent radii plus 0.1 Å, and hollows of different stacking aren't told apart.", "search": "The learned potential PET-MAD began 36 scans and 80 guesses with the bonds half made, and refined the lowest. Another learned potential climbed from 32 copies of the lowest tops. DFT tried 2 of the lowest paths, and a lower one may exist. Moves between sites and conformers are taken to be faster than the step. One calculator jumped between all these structures, which is the likely cause of any warning on its trajectory's energy.", "known_errors": ["Against 15 barriers of small molecules on Ru, Rh, Ir and NiAl, derived from measurements (three are those of functionals that match molecular beams, one of them RPBE), the mean absolute error was 0.41 eV (46% of the mean size) in rev-vdW-DF2, 0.50 (55%) in r²SCAN+rVV10, 0.35 (39%) in optB88-vdW and 0.16 (18%) in RPBE. On average rev-vdW-DF2 put the 7 from the gas 0.56 eV (77%) too low, the 5 splittings on the surface 0.29 eV (31%) too low and the 3 recombinations 0.28 eV (22%) too high. In rev-vdW-DF2, 29 differences between them of over 0.2 eV (0.87 on average) were 58% off, and 86% had the right sign. So rev-vdW-DF2 missed our pass mark (0.2 eV and 25%, with differences under 50% off and 85% right in sign). RPBE met it. Trends between faces are barely tested. No measured case had a halogen, a precursor or a large ligand, or was on Mo or a silicide.", "In all 26 whole reactions that were checked against tabulated enthalpies (of metal halides, carbonyls and RuO₄), all four methods put the way from the gaseous precursor to the film too far uphill, by a mean 1.6 to 1.9 eV a molecule (47% to 57% of the mean size). Their spread doesn't show this error, and how it's shared among the steps is unknown.", "A random 162 steps were searched again on PET-MAD alone, about three times as hard and from another seed. In rev-vdW-DF2 its top was over 0.1 eV lower (about 14% of a typical barrier) in 24, and that much higher in 11. Only 10 of the lower ones were converged saddles that lead to the products, and those were at most 0.5 eV lower.", "As a test of the program alone, VASP made r²SCAN+rVV10 single points on the same structures for 1099 steps of smaller fragments without spin. Its barriers differed from our DFT code's by a mean 0.004 eV (0.6% of their mean size), and by at most 0.03."], "outcome": "The top is a saddle that was converged on DFT's forces, with a negative curvature along its mode. DFT relaxations from its two sides gave the structures before and after it. Those could stop at 0.05 eV/Å, so either may be a shelf and no true minimum. It's the highest point of a path of several stages, not all of which DFT followed.", "top_above_the_reactants_eV": {"rev-vdW-DF2": 1.98, "r²SCAN+rVV10": 2.08, "optB88-vdW": 2.01, "RPBE": 1.87, "range": "0.21 eV, 11% of their mean size (0.10 eV without RPBE)"}, "reaction_energy_eV": {"rev-vdW-DF2": 1.57, "r²SCAN+rVV10": 1.66, "optB88-vdW": 1.52, "RPBE": 1.18, "range": "0.48 eV, 32% of their mean size (0.14 eV without RPBE)", "signs": "agree"}, "rates": {"about": "By transition-state theory, at kT/h over the highest in free energy of the top and the two sides, with no tunnelling, diffusion or count of equivalent paths. Where two fragments meet, a constant is per site, and is to be multiplied by both coverages. The adsorbate's atoms vibrate harmonically on a rigid slab, with imaginary modes and those under 50 cm⁻¹ raised to that, which understates the entropy of what is loosely bound.", "°C": [200, 300, 400], "forward": {"rev-vdW-DF2_zero_point_change_to_the_top_eV": 0.0, "rev-vdW-DF2_prefactor_over_the_top_at_300_°C_per_s": "2.2e+13", "log10_rate_constant_per_s": {"rev-vdW-DF2": [-7.8, -4.0, -1.4], "r²SCAN+rVV10": [-8.9, -5.0, -2.2], "optB88-vdW": [-8.2, -4.3, -1.7], "RPBE": [-6.7, -3.1, -0.6], "range": [2.2, 1.9, 1.6], "range_without_RPBE": [1.1, 1.0, 0.8]}}, "backward": {"rev-vdW-DF2_zero_point_change_to_the_top_eV": -0.22, "rev-vdW-DF2_prefactor_over_the_top_at_300_°C_per_s": "3.5e+12", "log10_rate_constant_per_s": {"rev-vdW-DF2": [10.5, 10.9, 11.2], "r²SCAN+rVV10": [10.3, 10.8, 11.1], "optB88-vdW": [9.6, 10.2, 10.6], "RPBE": [7.4, 8.3, 9.0], "range": [3.1, 2.6, 2.2], "range_without_RPBE": [0.9, 0.7, 0.6]}}}, "in_rev-vdW-DF2": {"apart": {"Ti(N(CH3)2)*": "Ti to 3 Si and 4 Ti; N to 1 Ti; C to 1 Ti; H to 1 Ti", "H*": "H to 3 Ti", "Ti*": "Ti to 3 Si and 4 Ti", "HN(CH3)2*": "N to 1 Ti"}, "along_the_path": {"before": {"eV_against_the_top_on_the_structures_mesh": -1.98, "parting_Ti1–N6_Å": 2.1, "forming_N6–H11_Å": 2.96, "bonded": "Ti to 3 Si and 4 Ti; N to 1 Ti; H to 3 Ti"}, "top": {"eV_against_the_top_on_the_structures_mesh": 0.0, "parting_Ti1–N6_Å": 2.2, "forming_N6–H11_Å": 1.32, "bonded": "Ti to 3 Si and 4 Ti; N to 1 Ti; H to 1 Ti"}, "after": {"eV_against_the_top_on_the_structures_mesh": -0.53, "parting_Ti1–N6_Å": 2.23, "forming_N6–H11_Å": 1.03, "bonded": "Ti to 3 Si and 4 Ti"}}, "at_the_top": {"bonds_to_the_slab_Å": {"Ti1–Ti(s)": [2.54, 2.84, 3.28, 3.36], "Ti1–Si(s)": [2.56, 2.58, 2.74], "N6–Ti(s)": [2.31], "H11–Ti(s)": [1.91]}, "own_bonds_Å": {"Ti1–N6": 2.2, "C2–N6": 1.48, "Ti1–C7": 2.6, "N6–C7": 1.47, "N6–H11": 1.32}, "bader_charge_e": "not given, as its basins were doubtful", "work_function_eV": {"clean": 4.54, "with_it": 3.71}, "d_band_centre_of_the_bonded_atoms_when_clean_eV": 1.02, "moment_of_the_cell_μB": {"clean": 2.07, "with_it": 3.74}, "largest_move_of_a_slab_atom_Å": 0.2, "wavenumbers_cm-1": "1158i 90 106 132 162 168 179 210 219 246 265 391 483 858 907 1014 1087 1104 1137 1174 1364 1386 1409 1428 1433 1494 1533 2629 2894 2909 2977 3003 3029", "structure_Å": "Ti1 0.00 0.00 1.23; C2 0.41 -2.71 2.97; H3 1.18 -3.15 2.32; H4 -0.12 -3.53 3.50; H5 0.90 -2.06 3.71; N6 -0.54 -1.93 2.15; C7 -1.52 -1.20 2.97; H8 -1.27 -1.28 4.03; H9 -1.58 -0.10 2.72; H10 -2.55 -1.56 2.79; H11 -1.33 -2.81 1.55; Ti(s) 0.16 0.26 -1.29; Ti(s) -2.04 2.13 -0.19; Ti(s) 2.79 1.21 -0.21; Ti(s) -0.46 -2.46 -0.10; Si(s) -2.07 -0.50 -0.18; Si(s) 0.45 2.48 0.16; Si(s) 1.94 -1.18 0.01"}}, "doubts": ["Some of these results are doubtful; see the notes after them."], "notes_on_the_results": {"doubts": ["Ti(N(CH3)2)* has no spin in r²SCAN+rVV10, which would make the slab a stronger magnet. Its energy includes rev-vdW-DF2's change with spin less the clean slab's, of -0.03 eV.", "Ti(N(CH3)2)* had the program's warning on its electronic state: unconfirmed state.", "H* has no spin in r²SCAN+rVV10, which would make the slab a stronger magnet. Its energy includes rev-vdW-DF2's change with spin less the clean slab's, of -0.03 eV.", "H* had the program's warning on its electronic state: changed order, unconfirmed state.", "Ti* has no spin in r²SCAN+rVV10, which would make the slab a stronger magnet. Its energy includes rev-vdW-DF2's change with spin less the clean slab's, of -0.09 eV.", "HN(CH3)2* has no spin in r²SCAN+rVV10, which would make the slab a stronger magnet. Its energy includes rev-vdW-DF2's change with spin less the clean slab's, of -0.02 eV.", "HN(CH3)2* had the program's warning on its electronic state: unconfirmed state.", "The top has no spin in r²SCAN+rVV10, which would make the slab a stronger magnet. Its energy includes rev-vdW-DF2's change with spin less the clean slab's, of -0.04 eV.", "The top had the program's warning on its electronic state: unconfirmed state."]}, "run_times": ["a search for a fragment's poses with the learned potential PET-MAD (100 atoms): 745 s on 16 vCPUs (AMD EPYC).", "a search for a step's saddles with the learned potential PET-MAD (101 atoms): 4,529 s on 16 vCPUs (Intel Xeon).", "rev-vdW-DF2 search for a saddle and its ends in our DFT code, with the learned potential PET-MAD choosing the steps (101 atoms): 4,903 s on 16 vCPUs (Intel Xeon).", "rev-vdW-DF2 relaxation of a slab in our DFT code (90 atoms): 360 s on 16 vCPUs (AMD EPYC).", "rev-vdW-DF2 single point on a slab in our DFT code, with a search for lower electronic states, 4 runs (90 to 101 atoms): 38 to 9,352 s each on 16 vCPUs (AMD EPYC, Intel Xeon).", "r²SCAN+rVV10 single point on a slab in our DFT code, with a search for lower electronic states, 2 runs (90 to 101 atoms): 334 to 365 s each on 16 vCPUs (Intel Xeon).", "optB88-vdW single point on a slab in our DFT code, with a search for lower electronic states (90 atoms): 889 s on 16 vCPUs (AMD EPYC).", "RPBE single point on a slab in our DFT code, with a search for lower electronic states (90 atoms): 1,175 s on 16 vCPUs (AMD EPYC).", "searches for saddles and their ends with a learned potential, and not DFT (101 atoms): 35 s on one shared H100.", "rev-vdW-DF2 single point on a slab in our DFT code, with a search for lower electronic states (101 atoms): 665 s on 32 vCPUs (AMD EPYC).", "optB88-vdW single point on a slab in our DFT code, with a search for lower electronic states (101 atoms): 708 s on 32 vCPUs (Intel Xeon).", "RPBE single point on a slab in our DFT code, with a search for lower electronic states (101 atoms): 772 s on 32 vCPUs (Intel Xeon).", "rev-vdW-DF2 force constants of an adsorbate by finite differences in our DFT code, 2 runs (101 atoms): 1,391 to 2,225 s each on 16 vCPUs (AMD EPYC, Intel Xeon)."]}